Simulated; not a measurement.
{"formula": "NaCuZr2F11", "space_group": "P-1", "property": "a calculation that gave no result", "of": {"calculation": "magnetocrystalline anisotropy", "settings": {"functional": "r2SCAN", "self-consistent": false}}, "method": {"name": "magnetocrystalline anisotropy, for the crystal as relaxed in r²SCAN+U (U = 3 eV on Cu)", "program": "dft"}, "notes": ["The remaining notes are on the crystal's structure and ground state.", "In our tests on five chlorides and bromides, the gap in r²SCAN with a U was up to 1.5 eV too narrow. We have tested no fluoride, whose gap may be several eV too narrow.", "r²SCAN+U can choose the wrong magnetic order, or give one to a crystal that really has none."], "caution": "The crystal's structure or ground state is in some doubt; see the notes after the results.", "structure": {"cell": {"a": 5.44, "b": 5.768, "c": 7.669, "alpha": 110.64, "beta": 96.41, "gamma": 106.45}, "sites": [["Na", "1a", 0, 0, 0], ["Cu", "1g", 0, 0.5, 0.5], ["Zr", "2i", 0.4861, 0.2677, 0.7637], ["F", "1f", 0.5, 0, 0.5], ["F", "2i", 0.2004, 0.9286, 0.7205], ["F", "2i", 0.203, 0.3786, 0.6509], ["F", "2i", 0.2521, 0.5088, 0.346], ["F", "2i", 0.2256, 0.8021, 0.1139], ["F", "2i", 0.3598, 0.3305, 0.0277]], "relaxed_in": "r²SCAN+U (U = 3 eV on Cu)", "starting_structure": "a calculated one from the Materials Project"}, "ground_state": {"method": "r²SCAN+U", "program": "dft", "energy_above_hull_meV_per_atom": 11, "magnetic_order": "ferromagnetic", "kind_of_order_is_decided_in_this_method": false}, "notes_on_the_results": {"notes": ["The anisotropy is not settled, since second variation couldn't be solved, and self-consistent runs alone aren't made for an order of so low a symmetry. The finest k-mesh has 60 points, with a smearing of 0.05 eV.", "The remaining notes are on the crystal's structure and ground state.", "The magnetic order is undecided, since the lowest states are too close to rank with confidence."]}, "run_times": {"this_calculation": ["r²SCAN single point with force-theorem magnetic anisotropy, stopped by an error (15 atoms, 60 k-points, spin-polarised): 67 s on 16 vCPUs (AMD EPYC).", "r²SCAN single point (15 atoms, 60 k-points, spin-polarised): 17 s on 16 vCPUs (AMD EPYC).", "pymatgen, Ewald sums of magnetic dipoles: 1 s on 4 vCPUs (Intel Xeon).", "Together these used 22 vCPU-minutes."]}}